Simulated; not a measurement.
{"series": "Capture at the levels of Mg_Hf–W_Hf in monoclinic HfO₂", "what_changes": "the charge", "about": "These values are gathered from the members' own records, and the series may have further members that aren't given here. A pair of members is compared in the methods that have both. The methods disagree on it if two put it in opposite orders, each by more than any stated margin, and it's otherwise too close to tell if one is within that margin. Signs are counted likewise. A percentage is null where the mean size is within the margin. Agreement between methods doesn't show that they're right.", "quantities": [{"quantity": "the level above the valence band, in eV", "methods_and_checks": ["DFT, in supercells of 120 to 224 sites, with the screened hybrid HSE06, r²SCAN with 1/ε∞ of exact exchange (DD-r²SCAN), the middle-range hybrid HISS and plain r²SCAN. Each has its own band edges and its own curves, along the line between the two charges' minima. A small v is a vacancy. HSE06's levels passed their lab check, missing 55 measured ones, mostly in Si, Ge and GaN, by 0.13 eV on average (10% of the gap), while HISS's and r²SCAN's failed it. HSE06's differences within a host missed by 0.14 eV, nearly their own mean size, its only three in oxides were about 0.4 eV too shallow, and no gate oxide or silicon nitride was checked."], "members": [{"member": "(+1/0)", "note": "+1 is never the stable charge. Its own record has further notes.", "HSE06": 0.71, "DD-r²SCAN": 1.23, "HISS": 1.29, "r²SCAN": 0.04}, {"member": "(0/-1)", "HSE06": 3.31, "DD-r²SCAN": 3.63, "HISS": 3.66, "r²SCAN": 2.7}, {"member": "(-1/-2)", "HSE06": 4.02, "DD-r²SCAN": 4.32, "HISS": 4.46, "r²SCAN": 3.31}, {"member": "(-2/-3)", "note": "Its own record has further notes. It's outside the gap in r²SCAN.", "HSE06": 5.37, "DD-r²SCAN": 5.74, "HISS": 5.96, "r²SCAN": 4.64}], "agreement": {"margin": 0.03, "all methods": {"on_each_member's_sign": {"agree": 4, "disagree": 0}, "on_each_pair's_order": {"agree": 6, "disagree": 0}}, "DD-r²SCAN against HSE06": {"on_each_member's_sign": {"agree": 4, "disagree": 0}, "on_each_pair's_order": {"agree": 6, "disagree": 0}, "mean_difference": 0.378, "mean_absolute_difference_as_percent_of_the_mean_size": 11.3, "mean_absolute_difference_in_changes_between_members_as_percent_of_their_mean_size": 4.8}, "HISS against HSE06": {"on_each_member's_sign": {"agree": 4, "disagree": 0}, "on_each_pair's_order": {"agree": 6, "disagree": 0}, "mean_difference": 0.49, "mean_absolute_difference_as_percent_of_the_mean_size": 14.6, "mean_absolute_difference_in_changes_between_members_as_percent_of_their_mean_size": 5.9}, "r²SCAN against HSE06": {"on_each_member's_sign": {"agree": 4, "disagree": 0}, "on_each_pair's_order": {"agree": 6, "disagree": 0}, "mean_difference": -0.68, "mean_absolute_difference_as_percent_of_the_mean_size": 20.3, "mean_absolute_difference_in_changes_between_members_as_percent_of_their_mean_size": 2.7}}}, {"quantity": "the mean of the two charges' relaxation energies, in eV", "methods_and_checks": ["DFT, in supercells of 120 to 224 sites, with the screened hybrid HSE06, r²SCAN with 1/ε∞ of exact exchange (DD-r²SCAN), the middle-range hybrid HISS and plain r²SCAN. Each has its own band edges and its own curves, along the line between the two charges' minima. A small v is a vacancy. These missed their lab check: 20 in HSE06, mostly in GaN, were too large by 0.17 eV on average (53% of their mean), as an offset and not a factor, though changes within a host were good to 28%."], "members": [{"member": "(+1/0)", "note": "+1 is never the stable charge. Its own record has further notes. HSE06's, DD-r²SCAN's and r²SCAN's rest on an extended curve.", "HSE06": 1.26, "DD-r²SCAN": 1.41, "HISS": 1.52}, {"member": "(0/-1)", "HSE06": 0.92, "DD-r²SCAN": 0.96, "r²SCAN": 0.85}, {"member": "(-1/-2)", "HSE06": 0.99, "DD-r²SCAN": 1.05, "HISS": 1.08, "r²SCAN": 0.91}, {"member": "(-2/-3)", "note": "Its own record has further notes. HSE06's and r²SCAN's rest on an extended curve.", "HSE06": 1.31, "DD-r²SCAN": 1.36, "HISS": 1.43, "r²SCAN": 1.16}]}, {"quantity": "the classical barrier to capturing an electron, in eV, where the level is in the gap and the curves give one under 2.5", "methods_and_checks": ["DFT, in supercells of 120 to 224 sites, with the screened hybrid HSE06, r²SCAN with 1/ε∞ of exact exchange (DD-r²SCAN), the middle-range hybrid HISS and plain r²SCAN. Each has its own band edges and its own curves, along the line between the two charges' minima. A small v is a vacancy. These missed their lab check: half of 16 in HSE06 were 0.12 to 2.3 eV where the measured activation energy is under 0.09, so a high one doesn't show that the real capture is slow."], "members": [{"member": "(+1/0)", "note": "+1 is never the stable charge. Its own record has further notes. HSE06's is over 2.5."}, {"member": "(0/-1)", "note": "DD-r²SCAN's and r²SCAN's rest on an extended curve."}, {"member": "(-1/-2)", "r²SCAN": 0.04}, {"member": "(-2/-3)", "note": "Its own record has further notes.", "DD-r²SCAN": 0.07}]}, {"quantity": "the classical barrier to capturing a hole, in eV, where the level is in the gap and the curves give one under 2.5", "methods_and_checks": ["DFT, in supercells of 120 to 224 sites, with the screened hybrid HSE06, r²SCAN with 1/ε∞ of exact exchange (DD-r²SCAN), the middle-range hybrid HISS and plain r²SCAN. Each has its own band edges and its own curves, along the line between the two charges' minima. A small v is a vacancy. These missed their lab check: half of 16 in HSE06 were 0.12 to 2.3 eV where the measured activation energy is under 0.09, so a high one doesn't show that the real capture is slow."], "members": [{"member": "(+1/0)", "note": "+1 is never the stable charge. Its own record has further notes. HSE06's, DD-r²SCAN's and r²SCAN's rest on an extended curve.", "HSE06": 0.05, "DD-r²SCAN": 0.0, "HISS": 0.01}, {"member": "(0/-1)"}, {"member": "(-1/-2)", "note": "HSE06's is over 2.5. r²SCAN's rests on an extended curve."}, {"member": "(-2/-3)", "note": "Its own record has further notes. HSE06's is over 2.5."}]}]}